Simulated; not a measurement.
{"formula": "C9H9N3O6", "space_group": "P-1", "property": "band gap", "method": {"name": "HSE06, without phonons or spin–orbit coupling, but for the values that name the coupling", "program": "dft", "known_error": ""}, "notes": ["HSE06's band edges were sought on its k-mesh, at points where the ground state's bands lie at or near their edges, and where its own levels pointed to a narrower gap. So a place that symmetry doesn't fix is usually taken from those bands, and is only rough.", "Coordinates of k are in the reciprocal axes of the conventional cell."], "structure": {"cell": {"a": 4.692, "b": 10.393, "c": 11.04, "alpha": 106.14, "beta": 95.36, "gamma": 99.3}, "sites": [["C", "2i", 0.0274, 0.301, 0.0917], ["C", "2i", 0.0667, 0.8268, 0.7096], ["C", "2i", 0.1649, 0.3826, 0.6916], ["C", "2i", 0.1804, 0.8832, 0.087], ["C", "2i", 0.1882, 0.2827, 0.307], ["C", "2i", 0.2275, 0.3449, 0.217], ["C", "2i", 0.2776, 0.0045, 0.6351], ["C", "2i", 0.3099, 0.4997, 0.6733], ["C", "2i", 0.4675, 0.5527, 0.1659], ["H", "2i", 0.1376, 0.8319, 0.1589], ["H", "2i", 0.1648, 0.9899, 0.1196], ["H", "2i", 0.2271, 0.044, 0.5562], ["H", "2i", 0.2608, 0.5535, 0.6061], ["H", "2i", 0.3052, 0.0851, 0.7253], ["H", "2i", 0.3358, 0.313, 0.396], ["H", "2i", 0.302, 0.5446, 0.088], ["H", "2i", 0.3933, 0.8735, 0.0577], ["H", "2i", 0.4726, 0.9605, 0.6255], ["O", "2i", 0.029, 0.899, 0.6284], ["O", "2i", 0.0424, 0.1769, 0.0239], ["O", "2i", 0.1225, 0.6257, 0.9394], ["O", "2i", 0.2016, 0.8049, 0.3624], ["O", "2i", 0.221, 0.6526, 0.4622], ["O", "2i", 0.2878, 0.8469, 0.7845], ["N", "2i", 0.1021, 0.6975, 0.3816], ["N", "2i", 0.3024, 0.3501, 0.79], ["N", "2i", 0.4514, 0.4587, 0.2348]], "relaxed_in": "r²SCAN+rVV10", "starting_structure": "a measured one from the Crystallography Open Database"}, "values": {"band_gap_eV": 3.42, "gap_type": "indirect, but nearly direct", "valence_top_at": "near k = (0.39, 0.44, −0.46)", "conduction_bottom_at": "zone-boundary point k = (0.5, 0, −0.5)", "least_direct_gap_eV": 3.44, "least_direct_gap_at": "zone-boundary point k = (0.5, 0, −0.5)", "band_gap_with_spin_orbit_eV": 3.42}, "ground_state": {"method": "r²SCAN+rVV10", "program": "dft", "energy_above_hull_meV_per_atom": 393, "band_gap_eV": 2.57, "magnetic_order": "none"}, "notes_on_the_results": {"notes": ["Spin–orbit coupling doesn't change the gap in r²SCAN on this structure, and so is taken not to change HSE06's.", "The remaining notes are on the crystal's structure and ground state.", "Another structure of this formula, a measured one (COD 2206398) in space group Pc, made of separate C₆H₆O₄N₂ molecules, lies 245 meV per atom below the crystal."]}, "run_times": {"this_property": ["HSE06 single point with band energies (54 atoms, 20 k-points, bands at 7 k-points): 31 s on 32 vCPUs (Intel Xeon).", "r²SCAN single point, 2 runs (54 atoms): 9 s (20 k-points) and 34 s (90 k-points) on 16 vCPUs (Intel Xeon).", "r²SCAN single point with band energies, 2 runs (54 atoms, 20 k-points): 12 s (bands at 30 k-points) and 33 s (bands at 70 k-points) on 16 vCPUs (Intel Xeon).", "r²SCAN+SOC single point with band energies (54 atoms, 20 k-points, with a search for the band edges over many further k-points): 38 s on 16 vCPUs (Intel Xeon).", "Together these used 50 vCPU-minutes.", "Of these, the runs added for a study of the band edges with spin–orbit coupling (methods run: r²SCAN, r²SCAN+SOC) used 34 vCPU-minutes.", "A calculation may also rest on runs that weren't added for it."]}}